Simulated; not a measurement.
{"formula": "YCrO4F", "space_group": "C2/m", "property": "lattice thermal conductivity", "of": {"temperature_K": 300}, "method": {"name": "the phonons' Boltzmann equation with three-phonon, four-phonon and isotope scattering, and wave-like tunnelling between branches, on forces from r²SCAN", "program": "The DFT code, phono3py 4.13 and FourPhonon 1.3, with our own scripts for the force constants", "known_error": "In our tests near 300 K, some in PBEsol, crystals that were too anharmonic for this method or had imaginary modes came out at 0.3 to 4 times the measured value."}, "notes": ["The crystal is taken as perfectly ordered, and any mixing of its elements on one kind of site, as in a solid solution, would usually lower the conductivity, and greatly if their masses differ widely.", "An element's sites are numbered in the order in which the structure lists them.", "Wavevectors q are in the reciprocal axes of the conventional cell.", "The remaining notes are on the crystal's structure and ground state.", "In a chromate or an alkali metal's vanadate, the gap in r²SCAN can be too wide, as four were by 15 to 23% in our tests."], "caution": "Some of these results are doubtful; see the notes after them.", "structure": {"cell": {"a": 9.204, "b": 7.156, "c": 6.625, "beta": 106.63}, "sites": [["Y", "4i", 0.2046, 0, 0.1053], ["Cr", "4i", 0.3499, 0, 0.7225], ["O", "4i", 0.2594, 0, 0.476], ["O", "4i", 0.4697, 0, 0.2462], ["O", "8j", 0.1983, 0.3185, 0.153], ["F", "4i", 0.0143, 0, 0.8197]], "relaxed_in": "r²SCAN", "starting_structure": "a calculated one from the Alexandria database"}, "values": {"conductivity_W_per_m_K": null}, "ground_state": {"method": "r²SCAN", "program": "dft", "energy_above_hull_meV_per_atom": 4, "magnetic_order": "none"}, "notes_on_the_results": {"notes": ["The conductivity isn't settled, since the calculation gives its phonons a mean width of 8.2% of their frequencies, which is too wide for the method, whose limit is 8%. That width may be the method's error, since the crystal has stiff bonds, with phonons up to 1072 cm⁻¹, and where such bonds swing, as in a molecular ion, this method can overstate four-phonon scattering. Without four-phonon scattering, whose calculated rates are unsure once they are so high, the mean width would be 3.4%. The fitted force constants give no imaginary phonon.", "The solution itself came to 1.35 W/(m K), as a mean over directions. That and the figures below may be far off, and count as no values. In our tests, crystals that were too anharmonic mostly came out at 0.4 to 0.9 times their measured conductivities, but CuI at 4 times. The force constants were fitted to the forces in 100 randomly displaced supercells, with Born charges found by perturbation theory with r²SCAN.", "By direction, the solution came to 1.39 W/(m K) along a, 1.11 along b and 1.53 along c, and its principal values are 1.11, 1.38 and 1.56. The lowest lies along b.", "The heat capacity is 2.08 MJ/(m³ K). In displacements as large as classical thermal motion's, the cubic forces are 14% of the harmonic ones. The strongest bonds set that figure, which says little of a loosely held atom. Over all the modes, most of which carry little heat, the phonons' widths are on average 8.2% of their frequencies, and would be 3.4% without four-phonon scattering. Four-phonon collisions make 42% of the scattering of those that carry the heat.", "Half of the heat is carried by phonons below 69 cm⁻¹, and nine tenths below 345, in a spectrum that reaches 1072 and whose widest gap runs from 498 to 837. Half is carried by free paths of over 3.1 nm, in modes that hold 1.8% of the heat capacity. Half is carried by phonons that are faster than 2.5 km/s, and half by those that live longer than 1.2 ps. These medians follow whichever modes still carry the heat, so more scattering can raise them.", "By frequency, in steps of 50 cm⁻¹ from zero, the shares of the heat are 39, 27, 14, 6, 3, 1, 1, 3, 1 and 1%, with 4% above 500. By branch, counted from the lowest at each wavevector, the first 6 carry 19, 23, 14, 7, 3 and 3%, and the other 36 together 32%.", "These are the 8 modes with the largest shares of the heat on this mesh of 630 wavevectors, each with its number of equivalent wavevectors, its frequency, speed and lifetime, and their joint share: branch 2 at q = (1/5, 0, 0), ×2, 25 cm⁻¹, 3.3 km/s, 28 ps, 4.2%; branch 2 at q = (0, 0, 1/9), ×2, 20 cm⁻¹, 3.4 km/s, 26 ps, 3.1%; branch 2 at q = (0, 1/7, 1/9), ×4, 35 cm⁻¹, 4.6 km/s, 6.3 ps, 2.8%; branch 1 at q = (0, 1/7, 1/9), ×4, 23 cm⁻¹, 3.0 km/s, 11 ps, 2.2%; branch 2 at q = (1/5, 0, −1/9), ×2, 28 cm⁻¹, 3.5 km/s, 13 ps, 2.1%; branch 1 at q = (0, 0, 1/9), ×2, 12 cm⁻¹, 2.0 km/s, 48 ps, 2.0%; branch 3 at q = (0, 0, 1/9), ×2, 36 cm⁻¹, 6.0 km/s, 4.3 ps, 1.6%; branch 1 at q = (1/5, 1/7, −1/9), ×4, 30 cm⁻¹, 3.3 km/s, 6.4 ps, 1.5%. The modes nearest Γ also stand for the longer waves that the mesh misses, so their shares, and those of the lowest frequencies, depend on the mesh. The four-phonon rates are sampled at random, so the lifetime and share of a mode that is scattered mostly that way can be far off.", "It would be 93% higher without four-phonon scattering, the same with one isotope of each element, and the same by relaxation times, which treat every collision as resisting the flow. The rise without four-phonon scattering is more than those collisions' share suggests, partly since it rests on modes with little other scattering, which are sampled coarsely. Tunnelling between modes gives 31% of it, or 0.42 W/(m K), which is left out of the shares of the heat above. Our own correction for the longest sound waves, which phono3py's mesh samples poorly, gives 7% of the conductivity. In grains of 100 nm, whose walls scatter every phonon, it is 1.23 W/(m K), or 91% as much. That includes 0.42 W/(m K) of tunnelling, which was calculated again with the walls' scattering added to the modes' widths. Of the heat in those grains, tunnelling aside, half is carried below 79 cm⁻¹ and nine tenths below 373, and the lowest three branches carry 50%. With tunnelling, the conductivity within such a grain is 1.26 W/(m K) along a, 1.05 along b and 1.38 along c. Tunnelling isn't calculated again for the mean values without four-phonon scattering and with one isotope of each element, but is held at 0.42 W/(m K).", "By the fitted force constants, the lowest optical mode at Γ is 56 cm⁻¹, moving the atoms mostly along b, with 78% of its kinetic energy on F and 17% on O (12% on O3); and the lowest mode of the waves that double the cell, at q = (0, 0, 1/2), is 40 cm⁻¹, moving the atoms mostly along b, with 37% of its kinetic energy on Y, 31% on O (14% on O2 and 13% on O3) and 25% on Cr. A mode can be low because its atoms are heavy, so these shares needn't show which atom is held most loosely.", "At 300 K its phonons are strongly damped. Heat then also shifts their frequencies, which is left out, and can change the value by a third or more. The widths and the four-phonon share may be too high, and the conductivity too low, since the crystal has stiff bonds, with phonons up to 1072 cm⁻¹, and where such bonds swing, as in a molecular ion, this method can overstate four-phonon scattering.", "A separate calculation of its harmonic spectrum, by frozen waves, found no imaginary mode at its own wavevectors."]}, "run_times": {"this_property": ["Drawing of randomly displaced supercells: 3 s on 4 vCPUs (Intel Xeon).", "r²SCAN single point, 30 runs: from 6 s (70 atoms, 4 k-points) to 24 s (70 atoms, 6 k-points) on 16 vCPUs, summing to 5.9 min.", "r²SCAN single point, 74 runs: from 8 s (56 atoms, 2 k-points) to 80 s (70 atoms, 6 k-points) on 4 vCPUs, summing to 29 min.", "r²SCAN DFPT permittivity and Born charges with their ground state (14 atoms, 75 k-points, further k-points of its own for the field's response): 42 s on 4 vCPUs (Intel Xeon 6975P-C).", "phono3py and FourPhonon, phonon Boltzmann transport with three-phonon scattering and randomly sampled four-phonon processes, after a fit of force constants to given forces (14 atoms, 630 three-phonon q-points): 5.3 min on 16 vCPUs (Intel Xeon).", "Together these used 5.0 vCPU-hours."]}}